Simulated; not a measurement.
{"formula": "YOF", "space_group": "R-3m", "property": "core-level shift in X-ray photoemission", "of": {"line": "O 1s", "reference": "IrO₂, in space group 136"}, "method": {"name": "r²SCAN without spin–orbit coupling, with a core electron taken out of one atom in a supercell of 96 atoms, and the valence electrons relaxed (ΔSCF). Our own script subtracts the reference crystal's result", "program": "VASP 6.6.1, with our DFT code and pydefect 0.10.1 for a charged supercell's images", "known_error": "In our tests on 16 lines of oxides with a gap, 11 shifts were 0.4 to 1.5 eV above the measured ones, by 1.1 on average, and the others, which were Ti's and those of the narrow-gap Bi₂O₂Se, were up to 0.8 below them."}, "notes": ["The hole leaves the supercell charged. The screening part includes a correction of +0.58 eV for its periodic images, with the electrons' permittivity of 3.1 to 3.3 that our DFT code gives in r²SCAN.", "Counted from the valence band's top, as the known error's measurements of such crystals are too, a shift tells as much of that top as of the atom's charge. Counted from the Fermi level, as most spectra are, the line would lie higher by up to that top's real distance from the conduction band. The top is r²SCAN's, whose error differs between kinds of state, so a small shift between two crystals with unlike tops may be the functional's.", "A positive shift is a higher binding energy than the reference's. The initial-state part is from the level's depth in the ground state, and the screening part is positive where the hole is screened less well than in the reference. Satellites, vibrations and surfaces are left out.", "The level's depth is from the crystal's own cell, and the screening part from two runs of the supercell with the same settings, with the hole and without. There the hole's atom is a species of its own, and the others may have softer PAW files.", "The reference was calculated at its measured structure.", "The remaining notes are on the crystal's structure and ground state.", "The gap in r²SCAN is typically 20 to 30% too narrow, by our tests."], "structure": {"cell": {"a": 3.797, "c": 18.905}, "sites": [["Y", "6c", 0, 0, 0.2415], ["O", "6c", 0, 0, 0.1213], ["F", "6c", 0, 0, 0.3696]], "relaxed_in": "r²SCAN", "starting_structure": "a measured one from the Crystallography Open Database"}, "values": {"binding_energy_from_the_valence_band_top_eV": 527.36, "binding_energy_shift_eV": -2.64, "initial_state_part_eV": -4.53, "screening_part_eV": 1.89, "counted_from": "the valence band's top", "reference_counted_from": "the Fermi level"}, "ground_state": {"method": "r²SCAN", "program": "our DFT code", "energy_above_hull_meV_per_atom": 0, "magnetic_order": "none"}, "run_times": {"this_property": ["Our DFT code, r²SCAN DFPT permittivity and Born charges with their ground state (6 atoms, 108 k-points, 108-point k-mesh for the density and further k-points of its own for the field's response): 10 s on 4 vCPUs (AMD EPYC).", "pydefect, image-charge correction: 1 s on 4 vCPUs (AMD EPYC).", "Its runs, timed or not, include those on its reference."]}}